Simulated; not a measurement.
{"formula": "Ba2AgO", "space_group": "P2_1/c", "property": "relaxed structure and formation energy", "method": {"name": "r²SCAN+rVV10", "program": "dft"}, "notes": ["A learned potential took the relaxation's first steps, and DFT finished it. No distortion of lower symmetry was looked for, except any that an order of spins or orbitals brings, so the crystal may be unstable against one.", "The hull is built from a list of measured and predicted phases of these elements, in the same method. Most of those were relaxed by a learned potential and then loosely by DFT, which in a few left the potential's cell as it was.", "In our tests the cohesive energies of 22 transition metals missed by 0.4 eV per atom on average, and a compound carries its elements' errors in proportion.", "The states at the Fermi level are averaged over about 0.1 eV.", "A label such as Ba1 counts that element's sites, in the structure's order.", "The formation energy is relative to bcc Ba, fcc Ag and O₂ molecules.", "Our list of phases has no other structure of this formula, so none was compared."], "values": {"formation_energy_eV_per_atom": -1.45, "energy_above_hull_meV_per_atom": 86, "cohesive_energy_eV_per_atom": 4.07, "band_gap_eV": 0.0, "states_at_fermi_level_per_eV_per_atom": 0.53, "unenhanced_sommerfeld_coefficient_mJ_per_K2_per_mol_of_atoms": 1.24, "density_g_per_cm3": 5.55, "volume_Å3_per_atom": 29.79, "magnetic_order": "none", "dimensions_of_bonding": 3, "is_polar": false, "nearest_neighbours_Å": {"Ba–O": 2.45, "Ag–Ag": 2.88}, "neighbours": {"Ba1": "4 O at 2.63 to 2.74 Å, 4 Ba (2 at 3.59, 1 at 3.60 and 1 at 3.65 Å) and 1 Ag at 3.68 Å", "Ba2": "1 O at 2.45 Å and 4 Ag at 3.36 to 3.59 Å", "Ag": "1 Ag at 2.88 Å and 5 Ba at 3.36 to 3.68 Å", "O": "5 Ba at 2.45 to 2.74 Å [OBa₅ square pyramid]"}, "lowest_mixture_of_other_formulas": [{"formula": "BaAg", "space_group": "Pnma", "share_of_atoms": 0.5, "formation_energy_eV_per_atom": -0.242, "structure_is_from": "the Materials Project"}, {"formula": "BaO", "space_group": "Fm-3m", "share_of_atoms": 0.5, "formation_energy_eV_per_atom": -2.831, "structure_is_from": "the Materials Project"}], "energy_above_that_mixture_meV_per_atom": 86}, "structure": {"cell": {"a": 9.592, "b": 7.039, "c": 7.18, "beta": 100.49}, "sites": [["Ba", "4e", 0.0464, 0.2483, 0.0165], ["Ba", "4e", 0.3389, 0.5794, 0.3274], ["Ag", "4e", 0.3744, 0.0733, 0.3814], ["O", "4e", 0.0815, 0.534, 0.2657]], "relaxed_in": "r²SCAN+rVV10", "before_relaxation": {"source": "a calculated one from the Alexandria database", "space_group": "P2_1/c", "cell": {"a": 9.747, "b": 7.156, "c": 7.425, "beta": 100.81}, "sites": [["Ba", "4e", 0.052, 0.2481, 0.0229], ["Ba", "4e", 0.3371, 0.5954, 0.3199], ["Ag", "4e", 0.3772, 0.0892, 0.3927], ["O", "4e", 0.0778, 0.5373, 0.2629]]}}, "notes_on_the_results": {"notes": ["Through its 4 O, Ba1 shares edges with 4 Ba, and corners with 8 Ba (Ba–O–Ba 102 to 145°). Through its 1 O, Ba2 shares corners with 4 Ba (Ba–O–Ba 102 to 112°). That count leaves out Ag.", "No moments survive from a start with parallel spins."], "on_the_method": {"known_error": "On compounds with a large volume per atom in our tests, it missed measured formation enthalpies by 0.06 eV per atom and volumes by 1.7% on average. Its competing phases and elements may have used any of our builds. Put on one zero, their energies agreed within 0.13 meV per atom in nine of ten, but about one magnetic run in fifty ended in another state."}}, "run_times": {"relaxation_and_ground_state": ["The learned potential PET-MAD, first guess at the structure, which DFT may not use (16 atoms): 14 s on 4 vCPUs (AMD EPYC).", "r²SCAN+rVV10 single point, 4 runs (16 atoms): from 18 s (72 k-points, light settings) to 28 s (200 k-points) on 16 vCPUs (Intel Xeon), summing to 85 s.", "r²SCAN+rVV10 relaxation (16 atoms, 80 k-points, 6 steps): 40 s on 16 vCPUs (Intel Xeon).", "r²SCAN+rVV10 single point with band energies (16 atoms, 96 k-points, bands at 162 k-points): 28 s on 16 vCPUs (Intel Xeon).", "Together these used 42 vCPU-minutes."]}}